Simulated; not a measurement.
{"formula": "Al2Sn(BO3)2F2", "space_group": "I4_1/amd", "property": "large polarons", "method": {"name": "r²SCAN, by Fröhlich's model and Feynman's solution of it, from the band masses, the Born charges and the vibrations at Γ", "program": "dft", "known_error": "In our tests on six simple semiconductors and halides, the electrons' coupling lay within 20% of the value that follows from measurements in five (listed by Devreese, arXiv:cond-mat/0004497) and was half of it in CuCl (whose measured phonon we took from memory), and holes, edges of d or f bands and compounds of Pb, Bi or Po weren't tested."}, "notes": ["Spin–orbit coupling is left out. Where an edge is made of the levels of Sn, other than s levels, it can change that carrier's mass severalfold, and the other values change with the mass.", "Masses are in electron masses, at the polar phonons' energy from each band edge, and α is the Fröhlich coupling. The model leaves out short-range forces, which can trap a carrier whatever its α.", "Here k is in the reciprocal vectors of the cell that is given.", "The remaining notes are on the crystal's structure and ground state.", "The gap in r²SCAN is typically 20 to 30% too narrow, by our tests."], "values": {"electron_frohlich_coupling": 4.2, "electron_polaron_binding_meV": 276, "electron_polaron_mass_m_e": 3.8, "hole_frohlich_coupling": 9.86, "hole_polaron_binding_meV": null, "hole_polaron_mass_m_e": null, "mean_longitudinal_polar_phonon_meV": 62}, "structure": {"origin_choice": 2, "cell": {"a": 11.868, "c": 10.301}, "sites": [["Al", "16f", 0.1229, 0, 0], ["Sn", "8e", 0, 0.25, 0.1565], ["B", "16h", 0, 0.0851, 0.7761], ["O", "16h", 0, 0.0138, 0.8801], ["O", "32i", 0.0957, 0.1276, 0.72], ["F", "16g", 0.2294, 0.4794, 0.875]], "relaxed_in": "r²SCAN", "starting_structure": "a measured one from the Crystallography Open Database"}, "ground_state": {"method": "r²SCAN", "program": "dft", "energy_above_hull_meV_per_atom": 0, "magnetic_order": "none"}, "notes_on_the_results": {"notes": ["ε∞ is 2.44 and ε₀ is 5.49, and 1/ε∞ − 1/ε₀, as a mean over directions, is 0.226. The longitudinal polar modes that screen most lie between 17 and 174 meV. One mean stands for them only roughly.", "Electrons, at the zone-boundary point k = (1, 0, 0): the conductivity mass is 1.4, and α uses ⟨√m⟩² = 1.3, over 2 bands. Summed over the polar modes, α is 4.20, and with a mean phonon of 62 meV the length √(ħ/2mω) is 6.9 Å. The polaron is bound by 276 meV, and its mass is 3.8. The bands' mixing, which is left out, would make the polaron heavier. The band is no ellipsoid, and by a rough estimate its warping could change the polaron's mass by a tenth to a fifth.", "Holes, at Γ: the conductivity mass is 4.7, and α uses ⟨√m⟩² = 6.5. Summed over the polar modes, α is 9.86, and with a mean phonon of 60 meV the length √(ħ/2mω) is 3.1 Å. The polaron is bound by 789 meV, and its mass is 1300. With the band's anisotropy, the coupling adds to the polaron's mass, to first order, as α = 16.64 would in a round band. By direction and band, the masses run from about 1.0 to 30 or more, so one mass stands for them only roughly. The polaron's binding and mass count as no value, since so strongly coupled a carrier may well trap itself and hop, which a large polaron's model doesn't describe. Many carriers would lie further from the edge than the band was followed, so the conductivity mass and the polaron's mass are rough. At the zone-boundary point k = (1, 0, 0) the valence bands are within 0.04 eV of this edge, which a parabola with that conductivity mass wouldn't be, so the holes' values are rough.", "Each band within 0.12 eV of an edge is calculated out to 0.4 Å⁻¹ from it, and interpolated smoothly between the calculated directions. The conductivity mass is from the carriers' mean squared speed in those bands, by Boltzmann's weights. Their kT is set to two fifths of the phonons' energy, so that a parabolic band's current would be carried at that energy.", "For the coupling and the range of masses, a band is taken as a parabola in each direction, which understates α and the polaron's mass where it flattens further out. Where it doesn't reach the phonons' energy, the parabola is fitted where it comes nearest to that, and is rough. In the coupling, a split-off band counts by its Boltzmann factor at 300 K, or is left out if it's over 0.04 eV away and flat in some direction. A polaron's mass is the conductivity mass times the factor that Feynman's whole solution gives for the ellipsoid that best fits its band."]}, "run_times": {"this_property": ["r²SCAN DFPT Γ-point phonons, permittivity and Born charges with their ground state (52 atoms, 3×3×3 k-mesh, further k-points of its own for the field's response): 2.6 min on 16 vCPUs (AMD EPYC).", "r²SCAN single point with band energies, 2 runs (52 atoms, 3×3×3 k-mesh, bands at 49 k-points): 47 to 48 s each on 16 vCPUs (Intel Xeon).", "Together these used 67 vCPU-minutes."]}}